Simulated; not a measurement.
{"formula": "La", "space_group": "P6_3/mmc", "property": "dilute substitutional solute", "of": {"solute": "Bi"}, "method": {"name": "r²SCAN supercell, relaxed in a fixed cell and corrected for its strain", "program": "dft", "known_error": "In pure non-magnetic metals, plain r²SCAN missed 22 measured heats of solution by 0.13 eV on average and up to 0.5, 32 changes of volume by 0.6 Å³ and up to 3.8, with transition metals' the worst, and 18 bindings with a vacancy by 0.07 eV and up to 0.2, and all three heats at saturation were 0.3 to 0.7 eV too high."}, "notes": ["Those differ slightly, which adds to the error of any difference between the runs, and can by itself fail a check.", "One atom of Bi took the place of one of La in a supercell of 48 atoms that repeats every 12.0 Å, and the atoms were relaxed in the fixed cell. Each of two unlike sites was calculated.", "An element's sites are numbered in the order in which the structure lists them."], "structure": {"cell": {"a": 3.782, "c": 12.036}, "sites": [["La", "2a", 0, 0, 0], ["La", "2c", "1/3", "2/3", 0.25]], "relaxed_in": "r²SCAN", "starting_structure": "a measured one from the Crystallography Open Database"}, "values": {"replaces": "La", "site": ["La", "2a", 0, 0, 0], "heat_of_solution_from_its_element_eV": -2.11, "heat_of_solution_at_saturation_eV": 0.64, "change_of_volume_Å3_per_solute_atom": -21.8, "strongest_binding_with_a_neighbouring_vacancy_eV": null}, "ground_state": {"method": "r²SCAN", "program": "dft", "energy_above_hull_meV_per_atom": 0, "magnetic_order": "none"}, "notes_on_the_results": {"notes": ["With a lone vacancy of La1, a check fails. One La lies 9.7 Å away, about as far as the supercell reaches, yet its bond to one La, which is 8.9 Å from the defect, goes from 3.78 to 3.51 Å. So the distortion may be that of the defect and its copies together, and a lone one's may differ. The crystal itself has a lower form, into which the defect lets it relax. With the atom put back, the supercell of 48 atoms relaxes to 5 meV per atom under the crystal, or 0.24 eV in all. There La has moved furthest, by 0.30 Å, and to within 0.1 Å the space group is P6_3/m. In a metal, so small a gain may come from the sampling of k-points. So any figure below for the binding energy is only as calculated, and doesn't count as a value.", "Its heat of solution on La1 is −2.11 eV, counted from rhombohedral Bi (space group R-3m), so dissolving it gives off heat. The heat would be −2.05 eV on La2. At saturation the heat on La1 is 0.64 eV, with a chemical potential, counted from the element at 0 K, of −2.75 eV for Bi, in equilibrium with solid La₂Bi from the Materials Project. The higher the heat at saturation, the less dissolves.", "With the Bi on La1, relaxing moves the nearest atoms: 12 La by 0.10 Å inwards on average. The Bi stays on the site, and as nearest neighbours has 12 La at 3.58 to 3.71 Å. By the cell's stress and the host's bulk modulus, each atom of Bi would shrink the crystal by 21.8 Å³, or 58% of a mean atom's volume. For the fixed cell's strain, 0.01 eV has been taken off its energy there. This state has no moments, and no run started with one on the solute.", "On La2 the Bi would change the volume by −20.8 Å³, and has 12 La at 3.53 to 3.70 Å.", "Its binding energy with a vacancy of La1 at 3.78 Å is 0.35 eV, so they attract. There the Bi, which is on La1, moves 0.19 Å away from the empty site. With other neighbours it is 0.03 eV for La2 at 3.72 Å. Each is counted from the solute and the vacancy in cells of their own, with every cell corrected for its strain. A lone vacancy takes 1.43 eV on La2 and 1.52 eV on La1. Each cell is also set against the host as that relaxes once the cell's defects are undone. Against the undistorted host, the binding of 0.35 eV would be 0.11 eV. No binding was calculated with the Bi on La2, where its heat is within 0.1 eV of the lowest.", "No site between the atoms was calculated. Each cell was relaxed again after the Bi, or a lone vacancy's neighbour, had been pushed 0.3 Å off its place, so that no symmetry could hold it. That lowered the cell's energy by 0.24 eV for the lone vacancy of La1 and 0.34 eV for the lone vacancy of La2, and the results above are for those forms. A lower form may still have been missed. Zero-point motion and the entropy of vibrations are left out."]}, "run_times": {"this_property": ["Choice of a supercell: 3 s on 16 vCPUs (Intel Xeon).", "r²SCAN single point, 3 runs (4 atoms, 1,500 k-points): 8 to 15 s each on 4 vCPUs (AMD EPYC), summing to 37 s.", "r²SCAN single point, 2 runs (47 atoms, 5×5×5 k-mesh): 2.0 to 3.0 min each on 16 vCPUs (AMD EPYC).", "r²SCAN relaxation in a fixed cell, 12 runs (12 k-points): from 31 s (48 atoms, 4 steps) to 2.8 min (48 atoms, 6 steps) on 16 vCPUs (AMD EPYC), summing to 22 min.", "r²SCAN single point, 5 runs (5×5×5 k-mesh): from 86 s (48 atoms) to 6.7 min (47 atoms) on 16 vCPUs (AMD EPYC), summing to 22 min.", "r²SCAN relaxation in a fixed cell, 8 runs (12 k-points): from 34 s (48 atoms, 3 steps) to 6.5 min (47 atoms, 12 steps) on 16 vCPUs (AMD EPYC), summing to 26 min.", "r²SCAN single point, 4 runs (5×5×5 k-mesh): from 52 min (48 atoms) to 69 min (47 atoms) on 16 vCPUs (AMD EPYC), summing to 4.0 h.", "Together these used 83 vCPU-hours.", "Its runs, timed or not, include those on the perfect crystal, but not any shared ones behind its elements' energies and its competing phases."]}}